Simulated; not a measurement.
{"material": "AlN with Si on 6.25% of the cation sites and compensating vacancies on 2.08% of the cation sites, as a (0001) film at +1% biaxial strain", "series": ["AlN with 3 X on cation sites and 1 cation vacancy, in a cell of 48 formula units, as a film at +1% strain: the element X changes", "AlN with 3 Si on cation sites and 1 cation vacancy, in a cell of 48 formula units, as a film: the strain changes"], "method": "Plane-wave PAW DFT in our DFT code, with static nuclei, in a neutral periodic cell of 48 formula units, Al44Si3N48. Structures were searched with the learned potential PET-MAD, which also proposed the steps, and relaxed on r²SCAN+rVV10's forces at the k-point (¼, ¼, ¼). Values in r²SCAN, PBEsol and LDA are each relaxed again in that functional, on its own lattice, and HSE06's are single points on the r²SCAN+rVV10 structures. Energies, gaps and charges are taken on four k-points that include Γ, after a search for lower electronic states, which also tries spin in the main method, and in the others if the gap is narrow. A gap is between the last filled and the first empty level there, a defect's included. The smooth cutoff is centred at 570 eV, or 510 eV in HSE06. The film is a bulk cell with no surfaces, whose plane is held at this strain from the same composition's stress-free wurtzite phase (positive is tensile). Its height is free. The cations are in one fixed quasi-random arrangement. Coordinations are Hoppe's effective ones, with their weighted bond lengths. PET-MAD tried each compensating vacancy or guest anion on each site in turn, separately in each stress-free phase. The layered structure is the wurtzite's own cell, relaxed with each column's mean buckling held at zero, so it needn't be a minimum. Two cells' levels are lined up by the mean electrostatic potential at their N atoms. There is no vibrational, surface or interface energy.", "known_errors": ["The checks against measurements give mean differences, for r²SCAN+rVV10 unless another method is named. Our marks were set beforehand. A value's is in brackets, and changes between compositions or stresses have to be within 50% of their size, with 80% going the right way.", "The lattice constant a, against AlScN and GaScN films: 0.8% off on 13 values (mark 1%); the changes are 31% off; 9 of 9 go the right way. This met our marks.", "The ratio c/a, against AlScN, AlBN, GaScN and ZnMgO films: 0.9% off on 20 values (mark 1.5%); the changes are 33% off; 12 of 12 go the right way. This met our marks.", "The HSE06 gap, against AlScN, AlBN, AlYN and ZnMgO films: 12% off on 13 values (mark 10%); the changes are 39% off; 7 of 8 go the right way. This missed our marks.", "The dopant's share past which rock salt is lower than wurtzite, against where it first appears in films: 33% off on 4 values (mark 25%). This missed our marks. It's 49% against 35 to 40% in AlScN, 37% against 58% in ZnMgO, and 19% against 30% in AlCrN.", "Other dopants weren't checked, nor the effects of vacancies or strain.", "VASP's r²SCAN+rVV10 differs by 1% on 7 energies (of 339 meV per formula unit on average).", "In undoped crystals, on 33 energies (of 350 meV per formula unit on average), the differences from the RPA are 3% for r²SCAN+rVV10, 5% for r²SCAN, 9% for PBEsol, 6% for LDA and 4% for HSE06.", "A doped cell's stress-free phases are searched twice, the second time harder. So a lower form may remain.", "Another quasi-random arrangement of the dopants changed 36 energies between phases by 5% on average, and 27 meV per formula unit at most."], "energy_over_the_wurtzite_phase_meV_per_formula_unit": {"layered hexagonal (held flat)": {"r²SCAN+rVV10": 337.2, "r²SCAN": 344.0, "PBEsol": 302.1, "LDA": 305.6, "HSE06": 335.1, "methods_agree_on_the_sign": "yes"}}, "lowest_of_these": {"r²SCAN+rVV10": "wurtzite", "r²SCAN": "wurtzite", "PBEsol": "wurtzite", "LDA": "wurtzite", "HSE06": "wurtzite"}, "changes": {"from": "AlN with Si on 6.25% of the cation sites and compensating vacancies on 2.08% of the cation sites, as a (0001) film at 0% biaxial strain", "the layered hexagonal (held flat) phase's energy over the wurtzite phase's, in meV per formula unit": {"r²SCAN+rVV10": -70.0, "r²SCAN": -68.5, "PBEsol": -68.2, "LDA": -71.3, "HSE06": -69.2, "methods_agree_on_the_sign": "yes"}, "the wurtzite phase's gap, in eV": {"r²SCAN+rVV10": -0.06, "r²SCAN": -0.06, "PBEsol": -0.06, "LDA": -0.05, "HSE06": -0.07, "methods_agree_on_the_sign": "yes"}, "the wurtzite phase's last filled and first empty levels, in eV": {"HSE06": [-0.03, -0.09]}}, "phases": {"wurtzite": {"search": "PET-MAD relaxed 17 starts, of which 17 kept this phase, and r²SCAN+rVV10 refined 1.", "r²SCAN+rVV10": {"a_A": 3.126, "c_A": 4.937, "c_over_a": 1.58, "mean_u": 0.3843, "least_and_most_buckling_of_a_column_A": [0.36, 0.68], "volume_per_cation_site_A3": 20.89, "by_element": {"Al": {"coordination": 4.0, "bond_A": 1.895, "bader_charge_e": 2.5}, "Si": {"coordination": 3.9, "bond_A": 1.771, "bader_charge_e": 3.15}, "N": {"coordination": 3.9, "bond_A": 1.884, "bader_charge_e": -2.49}}, "mean_stress_in_the_plane_GPa": 4.5}, "r²SCAN": {"a_A": 3.129, "c_A": 4.945}, "PBEsol": {"a_A": 3.135, "c_A": 4.945}, "LDA": {"a_A": 3.111, "c_A": 4.907}, "gap_eV": {"r²SCAN+rVV10": 3.21, "r²SCAN": 3.21, "PBEsol": 2.54, "LDA": 2.81, "HSE06": 3.96}, "lowest_sites_found": [{"what": "cation vacancy", "bonded_sites": ["N", "N", "N", "N"], "nearest_dopant_A": 3.1}]}, "layered hexagonal (held flat)": {"r²SCAN+rVV10": {"a_A": 3.126, "c_A": 4.359, "c_over_a": 1.395, "mean_u": 0.5, "least_and_most_buckling_of_a_column_A": [0.0, 0.0], "volume_per_cation_site_A3": 18.44, "by_element": {"Al": {"coordination": 3.8, "bond_A": 1.848, "bader_charge_e": 2.53}, "Si": {"coordination": 3.7, "bond_A": 1.732, "bader_charge_e": 3.19}, "N": {"coordination": 3.7, "bond_A": 1.838, "bader_charge_e": -2.52}}, "mean_stress_in_the_plane_GPa": -24.9}, "r²SCAN": {"a_A": 3.129, "c_A": 4.374}, "PBEsol": {"a_A": 3.135, "c_A": 4.361}, "LDA": {"a_A": 3.111, "c_A": 4.313}, "gap_eV": {"r²SCAN+rVV10": 3.89, "r²SCAN": 3.88, "PBEsol": 3.2, "LDA": 3.48, "HSE06": 4.61}, "last_filled_and_first_empty_levels'_shifts_from_the_wurtzite_phase_eV": {"HSE06": [0.14, 0.79]}}}, "r²SCAN+rVV10_structure_of_the_wurtzite_phase": {"cell_A": [[9.377, 0.0, 0.0], [0.0, 10.828, 0.0], [0.0, 0.0, 9.875]], "fractional_positions": {"Al": "0.0000 0.9998 0.0001; 0.1663 0.2499 0.0016; 0.9984 0.1679 0.2518; 0.1669 0.4177 0.2536; 0.0009 0.0015 0.5015; 0.1651 0.2515 0.4994; 0.9993 0.1665 0.7505; 0.1656 0.4157 0.7498; 0.9991 0.4992 0.0001; 0.1666 0.7498 0.9996; 0.9997 0.6650 0.2501; 0.1682 0.9177 0.2495; 0.9966 0.4987 0.4993; 0.1684 0.7476 0.5002; 0.9987 0.6658 0.7494; 0.1658 0.9149 0.7494; 0.3333 0.9998 0.0002; 0.4997 0.2482 0.9995; 0.3359 0.1673 0.2510; 0.5005 0.4189 0.2556; 0.5037 0.2541 0.4998; 0.3323 0.1696 0.7496; 0.3308 0.4994 0.9997; 0.5010 0.7496 0.9979; 0.3336 0.6641 0.2501; 0.5003 0.9165 0.2507; 0.3391 0.4963 0.4989; 0.5000 0.7475 0.4978; 0.3358 0.6656 0.7500; 0.5018 0.9152 0.7485; 0.6666 0.0000 0.0002; 0.8334 0.2510 0.0006; 0.6670 0.1682 0.2510; 0.8325 0.4197 0.2576; 0.6677 0.0012 0.5000; 0.8338 0.2541 0.4987; 0.6687 0.1681 0.7506; 0.8292 0.4168 0.7456; 0.6672 0.5021 0.9907; 0.8317 0.7493 0.9979; 0.8321 0.9157 0.2519; 0.8314 0.7485 0.4972; 0.6646 0.6624 0.7468; 0.8324 0.9150 0.7491", "Si": "0.3332 0.0004 0.5016; 0.5026 0.4180 0.7522; 0.6660 0.6682 0.2533", "N": "0.9999 0.9982 0.1931; 0.1681 0.2494 0.1946; 0.0020 0.1641 0.4429; 0.1679 0.4183 0.4456; 0.0005 0.9985 0.6930; 0.1665 0.2494 0.6917; 0.0004 0.1660 0.9430; 0.1660 0.4156 0.9413; 0.0012 0.5009 0.1908; 0.1673 0.7514 0.1926; 0.0013 0.6694 0.4412; 0.1775 0.9205 0.4461; 0.0003 0.5005 0.6933; 0.1682 0.7483 0.6920; 0.9997 0.6675 0.9421; 0.1678 0.9167 0.9406; 0.3347 0.9995 0.1914; 0.5013 0.2505 0.1895; 0.3335 0.1549 0.4473; 0.4820 0.4053 0.4351; 0.3341 0.0008 0.6825; 0.4999 0.2590 0.6969; 0.3326 0.1651 0.9403; 0.4953 0.4140 0.9357; 0.3330 0.5006 0.1890; 0.5067 0.7468 0.1920; 0.3334 0.6656 0.4419; 0.4883 0.9227 0.4457; 0.3429 0.4947 0.6972; 0.4999 0.7499 0.6894; 0.3337 0.6667 0.9417; 0.4988 0.9169 0.9404; 0.6660 0.9991 0.1935; 0.8319 0.2508 0.1913; 0.6664 0.1655 0.4432; 0.8488 0.4098 0.4388; 0.6655 0.0008 0.6918; 0.8338 0.2486 0.6925; 0.6665 0.1660 0.9417; 0.8345 0.4159 0.9423; 0.6653 0.5123 0.1903; 0.8252 0.7456 0.1917; 0.6650 0.6914 0.4228; 0.8361 0.9185 0.4432; 0.6556 0.4947 0.7191; 0.8312 0.7480 0.6900; 0.6659 0.6702 0.9398; 0.8332 0.9165 0.9421"}}, "run_times": ["one phase's search with PET-MAD, and its r²SCAN+rVV10 relaxations in our DFT code, 2 runs (95 atoms): 412 to 683 s each on 8 vCPUs (AMD EPYC).", "one phase's r²SCAN+rVV10 relaxations in our DFT code as a clamped film, with starts and steps from PET-MAD (95 atoms): 171 s on 8 vCPUs (Intel Xeon).", "one route's r²SCAN+rVV10 relaxations and elastic bands in our DFT code, with starts and steps from PET-MAD (95 atoms): 652 s on 8 vCPUs (AMD EPYC 9755).", "r²SCAN+rVV10 single points in our DFT code, with a search for lower electronic states and Bader charges (95 atoms): 228 s on 8 vCPUs (AMD EPYC 9755).", "the phases, bands and saddle relaxed again in r²SCAN, in our DFT code, with steps from PET-MAD (95 atoms): 321 s on 8 vCPUs (AMD EPYC 9755).", "r²SCAN single points in our DFT code, with a search for lower electronic states (95 atoms): 65 s on 8 vCPUs (AMD EPYC 9755).", "the phases, bands and saddle relaxed again in PBEsol, in our DFT code, with steps from PET-MAD (95 atoms): 277 s on 8 vCPUs (AMD EPYC 9755).", "PBEsol single points in our DFT code, with a search for lower electronic states (95 atoms): 35 s on 8 vCPUs (AMD EPYC 9755).", "the phases, bands and saddle relaxed again in LDA, in our DFT code, with steps from PET-MAD (95 atoms): 233 s on 8 vCPUs (AMD EPYC 9755).", "LDA single points in our DFT code, with a search for lower electronic states (95 atoms): 39 s on 8 vCPUs (AMD EPYC 9755).", "HSE06 single points in our DFT code, with a search for lower electronic states (95 atoms): 20 s on one H100."]}